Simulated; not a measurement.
{"formula": "LaNi2", "space_group": "P6/mmm", "property": "magnetic moments under pressure", "method": {"name": "r²SCAN, from cells of slightly less and more volume with the shape and atoms relaxed, at 0 K", "program": "dft", "known_error": "In our tests of r²SCAN on three strongly magnetic metals, the net moment's fall with pressure was within 12% of the measured one in two of them, but three times too small in YFe₂, and in 29 crystals whose d ln m/d ln V was 1 or more, another meta-GGA found no magnetic order in half, and typically differed by a factor of two in the rest."}, "caution": "The crystal's structure or ground state is in some doubt; see the notes after the results.", "values": {"log_moment_slope_with_log_volume": 1.64, "hydrostatic_bulk_modulus_GPa": 89.7}, "structure": {"cell": {"a": 4.043, "c": 4.057}, "sites": [["La", "1a", 0, 0, 0], ["Ni", "2d", "1/3", "2/3", 0.5]], "relaxed_in": "r²SCAN", "starting_structure": "a calculated one from the Alexandria database"}, "ground_state": {"method": "r²SCAN", "program": "dft", "energy_above_hull_meV_per_atom": 13, "magnetic_order": "antiferromagnetic"}, "notes_on_the_results": {"notes": ["With 2% less and more volume (steps of 0.02 in ln V), and the shape and atoms relaxed, in the same magnetic order, the pressure changes by +1.86 and −1.73 GPa, which is a bulk modulus of 89.7 GPa. Each 1% of volume changes a by 0.24% and c by 0.51%.", "The integral of the spin density's size, which is 0.36 μB per atom, changes by −3.30% when squeezed and by +3.26% when stretched, so d ln m/d ln V is 1.64.", "The remaining notes are on the crystal's structure and ground state.", "DFT often gives a metal weak moments that the real one lacks, so this one's may not be real."]}, "run_times": {"this_property": ["r²SCAN relaxation in a fixed cell, 5 runs (6 atoms, 864 k-points, spin-polarised, 1 step): 5 to 20 s each on 16 vCPUs, summing to 51 s."]}}